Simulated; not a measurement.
{"fragment": "SiH3CH3", "formula": "SiCH6", "covered_by": "(EtCp)*, 3 in the cell, or 1.9 a nm²", "abbreviations": {"EtCp": "ethylcyclopentadienyl, C7H9"}, "face": "NiSi(111)", "about": "Part of a network of reactions for the thermal atomic layer deposition of NiSi on itself. The slab was cut from the crystal at rev-vdW-DF2's lattice (a = 5.156, b = 3.364, c = 5.600 Å), and is 8.2 Å thick, with its lowest 57% of atoms held and Ni and Si outermost. In rev-vdW-DF2 it had the lowest surface energy, by only 1 to 3%, of 39 endings of 9 low-index faces that aren't polar, each in its smallest cell, at chemical potentials midway between those of the film's equilibria with its two neighbouring solids. In rev-vdW-DF2's tests of this slab with Cl, CO and an adatom, a finer k-mesh than the energies' moved an energy of adsorption by up to 0.01 eV (0.8%), a wider cell (where the site was the same) by 0.009 eV (0.7%), and more held layers by 0.03 eV (2.3%), where the percentages are of those energies' mean size.", "method": "Plane-wave PAW DFT in our DFT code. rev-vdW-DF2 made the structures and vibrations, from starts that learned potentials proposed, and r²SCAN+rVV10, optB88-vdW and RPBE are single points on those structures. optB88-vdW is close kin to rev-vdW-DF2, so their agreement shows little. RPBE has no dispersion, so it binds large fragments too weakly, to the slab and to each other. A star marks what is adsorbed. Energies are electronic, with no zero-point energy unless they say so. PET-MAD ran with D3 dispersion. The slab is Ni56Si64, with its lowest 68 atoms held, in a cell of 1.54 nm² by 27.5 Å, with a dipole correction. Its k-mesh is 2×2 shifted for structures and 3×3 shifted for energies, which are extrapolated from a Gaussian smearing of 0.2 eV. Each energy had a search for lower electronic states. rev-vdW-DF2's also tested for a magnet, and the other methods have spin only where it found one. In a bond or a structure the slab's atoms are marked (s) and the layer's (l), and z is from the slab's highest atom under the layer alone. Atoms count as bonded within 1.22 times the sum of their covalent radii plus 0.1 Å, and hollows of different stacking aren't told apart. Wavenumbers are with the slab held still, so by the reduced mass the stretch of a bond to one of its atoms is too low, by up to about half where that atom is much the lighter. The layer is held still too, so the stretch of a heavy atom's bond to one of its light atoms can be several times too low. The layer's copies are spectators, and whatever the equation names is added to them. Every structure has that same count, which stay whole on the slab but are arranged anew, and its energy is taken against the layer alone, as its own search arranged it, which needn't be the lowest way. What is added can squeeze the spectators into the rest of a small cell, which can cost more than on a wide face at this coverage. Only a metal atom that is added, bare or in a complex, may bond to spectators, and not if one of its ligands is their like. Any other bond to one counts as another species, and so as another step. Whether such a layer would form, or last at a process's temperature, isn't tested here.", "the_layer_alone_in_rev-vdW-DF2": {"copies_by_their_bonds": {"C to 1 Si (×3)": 3}}, "known_errors": ["Against 9 binding energies of H, O and small molecules on Ru, Rh and Ir, derived from measurements, the mean absolute error was 0.33 eV (29% of the mean size) in rev-vdW-DF2, 0.49 (43%) in r²SCAN+rVV10, 0.33 (29%) in optB88-vdW and 0.29 (25%) in RPBE. In rev-vdW-DF2, all of them were too strong. RPBE's error is mostly that of NH₃ and two alkanes, which it binds too weakly or not at all. In rev-vdW-DF2, 7 differences between them of over 0.2 eV (0.61 on average) were 25% off, and 100% had the right sign. So rev-vdW-DF2 missed our pass mark (0.2 eV and 25%, with differences under 50% off and 85% right in sign). Trends between faces are barely tested. No measured case had a halogen, a precursor or a large ligand, or was on Mo or a compound.", "That check is of clean faces. Among spectators only two values were checked, water's binding among O on Ru and CO's barrier to burning among O on Rh (with 0.44 of a layer, against the measured 0.5), and the mean absolute error was 0.18 eV (20% of the mean size) in rev-vdW-DF2, 0.33 (37%) in r²SCAN+rVV10, 0.18 (21%) in optB88-vdW and 0.27 (30%) in RPBE. These are too few for a pass.", "A lower arrangement may exist. A fragment that is no step's reactant has seldom had such a start.", "Of 161 random states and tops on covered faces, a search twice as long from another seed found one lower by over 0.1 eV for 29 (18%), by 1.12 eV at most, and only a higher one for 25. It found one for 1 of the 2 that had none.", "In 14 random cases with no spin in the narrower cells, VASP's r²SCAN+rVV10 gave the saddles' heights over their two ends within 0.008 eV of this program's on average (1.0% of their mean size), and 0.04 eV at worst."], "search": "The learned potential PET-MAD relaxed 56 starts, and then 72 changes to the lowest. The starts brought the free molecule down onto the layer or into a hole in it, or took its poses from the clean face, so a lower form may lie behind a barrier. Another learned potential relaxed the lowest again. DFT relaxed 5 of the proposed structures.", "reaction": "SiH3CH3(g) → SiH3CH3*", "its_energy_eV": {"covered": {"rev-vdW-DF2": -0.33, "r²SCAN+rVV10": -0.42, "optB88-vdW": -0.31, "RPBE": 0.42, "range": "0.84 eV, 227% of their mean size (0.11 eV without RPBE)", "signs": "differ, but only by RPBE's"}, "clean": {"rev-vdW-DF2": -0.38, "r²SCAN+rVV10": -0.42, "optB88-vdW": -0.42, "RPBE": 0.15}}, "rise_from_the_clean_face_eV": {"rev-vdW-DF2": 0.04, "r²SCAN+rVV10": 0.0, "optB88-vdW": 0.11, "RPBE": 0.28, "range": "0.28 eV, 260% of their mean size (0.11 eV without RPBE)", "signs": "too near zero to tell"}, "in_rev-vdW-DF2": {"bonded": "Si to 1 Ni; H to 1 Ni", "bonded_on_the_clean_face": "no bond to the slab", "bonds_to_the_slab_Å": {"Si5–Ni(s)": [2.39], "H7–Ni(s)": [1.51]}, "own_bonds_Å": {"C1–H2": 1.1, "C1–H3": 1.1, "C1–H4": 1.1, "C1–Si5": 1.9, "Si5–H6": 1.51, "Si5–H7": 1.81, "Si5–H8": 1.5}, "bader_charge_e": -0.04, "bader_charges_e": {"C1": -0.69, "H2": 0.01, "H3": 0.0, "H4": 0.01, "Si5": 2.26, "H6": -0.65, "H7": -0.31, "H8": -0.66}, "work_function_eV": {"the_layer_alone": 3.83, "with_it": 3.83}, "wavenumbers_cm-1": "52 63 92 119 140 220 376 498 583 652 672 767 834 852 905 1224 1399 1405 1837 2045 2090 2926 3004 3012", "to_the_nearest_spectators_Å": ["H8–H(l) 2.43", "H4–H(l) 2.59", "H7–C(l) 2.61"], "structure_Å": "C1 0.00 0.00 3.32; H2 -0.23 0.47 4.29; H3 0.34 -1.03 3.51; H4 0.83 0.55 2.85; Si5 -1.55 -0.01 2.22; H6 -2.17 1.36 2.26; H7 -0.82 -1.31 1.18; H8 -2.54 -0.91 2.91; Ni(s) -1.40 -0.69 -0.06; H(l) -4.65 -1.75 3.75; H(l) 2.88 2.13 2.84; C(l) -1.26 -3.87 1.49"}, "notes": ["Some of the clean face's values are from a cell of another width.", "SiH3CH3* is bound differently on the clean face (no bond to the slab), so the two faces' values are of unlike states."], "run_times": ["a search for a fragment's layers with the learned potential PET-MAD (200 atoms): 2,948 s on 16 vCPUs (AMD EPYC).", "anneals by molecular dynamics, and relaxations with a learned potential, and not DFT (168 atoms): 89 s on one shared H100.", "relaxations with a learned potential, and not DFT, 2 runs (168 to 176 atoms): 2 to 3 s each on one shared H100.", "rev-vdW-DF2 relaxation of a slab in our DFT code, 9 runs (168 to 176 atoms): 301 to 1,367 s each on 16 vCPUs (AMD EPYC, Intel Xeon).", "rev-vdW-DF2 single point on a slab in our DFT code, with a search for lower electronic states, 4 runs (168 to 176 atoms): 46 to 877 s each on 16 vCPUs (AMD EPYC).", "a search for a fragment's poses with the learned potential PET-MAD (128 atoms): 429 s on 16 vCPUs (Intel Xeon).", "a search for a fragment's poses among spectators with the learned potential PET-MAD (176 atoms): 1,122 s on 16 vCPUs (AMD EPYC).", "r²SCAN+rVV10 single point on a slab in our DFT code, with a search for lower electronic states, 2 runs (168 to 176 atoms): 475 to 696 s each on 16 vCPUs (AMD EPYC, Intel Xeon).", "optB88-vdW single point on a slab in our DFT code, with a search for lower electronic states, 2 runs (168 to 176 atoms): 126 to 131 s each on 16 vCPUs (AMD EPYC).", "RPBE single point on a slab in our DFT code, with a search for lower electronic states, 2 runs (168 to 176 atoms): 77 to 120 s each on 16 vCPUs (AMD EPYC).", "rev-vdW-DF2 force constants of an adsorbate by finite differences in our DFT code, 2 runs (176 atoms): 1,112 to 1,893 s each on 16 vCPUs (Intel Xeon)."]}